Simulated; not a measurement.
{"formula": "C6H4BrNO3", "space_group": "P2_1/c", "property": "electric field gradients and quadrupole couplings", "method": {"name": "r²SCAN+rVV10", "program": "dft", "known_error": "In our tests on 74 crystals, 83 quadrupole couplings of various elements lay typically 10% from the measured ones, and within 25% four times in five, though small ones can be far off."}, "notes": ["The gradients are for atoms at rest. Vzz is the tensor's principal value of largest size. A coupling is the size of eQVzz/h, for the isotope's tabulated quadrupole moment Q (Stone, IAEA, INDC(NDS)-0833, 2021). A site's number counts its element's sites in the structure's order.", "Our tests had no ²H, and no ¹⁴N in a molecule. Where water or a CH₃, NH₃ or NH₄ group turns, a measured coupling is an average, and can be far smaller."], "caution": "Some of these results are doubtful; see the notes after them.", "values": {"sites": {"C1": {"Vzz_1e21_V_per_m2": 2.68, "asymmetry": 0.4}, "C2": {"Vzz_1e21_V_per_m2": 1.71, "asymmetry": 0.57}, "C3": {"Vzz_1e21_V_per_m2": 3.09, "asymmetry": 0.29}, "C4": {"Vzz_1e21_V_per_m2": 3.7, "asymmetry": 0.74}, "C5": {"Vzz_1e21_V_per_m2": 3.96, "asymmetry": 0.31}, "C6": {"Vzz_1e21_V_per_m2": -2.67, "asymmetry": 0.93}, "H1": {"Vzz_1e21_V_per_m2": 2.96, "asymmetry": 0.06, "isotope": "2H", "quadrupole_coupling_size_MHz": 0.205, "highest_NQR_line_MHz": 0.157}, "H2": {"Vzz_1e21_V_per_m2": 2.76, "asymmetry": 0.04, "isotope": "2H", "quadrupole_coupling_size_MHz": 0.191, "highest_NQR_line_MHz": 0.145}, "H3": {"Vzz_1e21_V_per_m2": 2.82, "asymmetry": 0.12, "isotope": "2H", "quadrupole_coupling_size_MHz": 0.195, "highest_NQR_line_MHz": 0.152}, "H4": {"Vzz_1e21_V_per_m2": 2.7, "asymmetry": 0.03, "isotope": "2H", "quadrupole_coupling_size_MHz": 0.186, "highest_NQR_line_MHz": 0.141}, "O1": {"Vzz_1e21_V_per_m2": 14.1, "asymmetry": 0.24, "isotope": "17O", "quadrupole_coupling_size_MHz": 8.71, "highest_NQR_line_MHz": 2.58}, "O2": {"Vzz_1e21_V_per_m2": -20.8, "asymmetry": 0.91, "isotope": "17O", "quadrupole_coupling_size_MHz": 12.9, "highest_NQR_line_MHz": 3.45}, "O3": {"Vzz_1e21_V_per_m2": -21.9, "asymmetry": 0.79, "isotope": "17O", "quadrupole_coupling_size_MHz": 13.5, "highest_NQR_line_MHz": 3.71}, "N": {"Vzz_1e21_V_per_m2": -2.45, "asymmetry": 0.47, "isotope": "14N", "quadrupole_coupling_size_MHz": 1.21, "highest_NQR_line_MHz": 1.05}, "Br": {"Vzz_1e21_V_per_m2": 80.3, "asymmetry": 0.12, "Vzz_axis": "towards a neighbouring C", "isotope": "79Br", "quadrupole_coupling_size_MHz": 600, "highest_NQR_line_MHz": 301}}}, "structure": {"cell": {"a": 7.003, "b": 10.728, "c": 9.633, "beta": 106.72}, "sites": [["C", "4e", 0.0532, 0.103, 0.2247], ["C", "4e", 0.0631, 0.512, 0.7883], ["C", "4e", 0.1967, 0.0019, 0.4279], ["C", "4e", 0.2597, 0.1243, 0.4413], ["C", "4e", 0.3849, 0.1887, 0.5593], ["C", "4e", 0.4257, 0.188, 0.063], ["H", "4e", 0.018, 0.094, 0.7597], ["H", "4e", 0.2425, 0.5676, 1.0122], ["H", "4e", 0.3742, 0.1214, 0.9763], ["H", "4e", 0.4473, 0.1329, 0.6556], ["O", "4e", 0.1698, 0.1872, 0.3137], ["O", "4e", 0.3712, 0.7007, 0.2021], ["O", "4e", 0.435, 0.5192, 0.3059], ["N", "4e", 0.4539, 0.6345, 0.3079], ["Br", "4e", 0.0926, 0.6592, 0.4555]], "relaxed_in": "r²SCAN+rVV10", "starting_structure": "a measured one from the Crystallography Open Database"}, "ground_state": {"method": "r²SCAN+rVV10", "program": "dft", "energy_above_hull_meV_per_atom": 561, "magnetic_order": "none"}, "notes_on_the_results": {"notes": ["Among the atoms of Br, Vzz lies along 2 different directions.", "By Löwdin's projections, Br's p orbital along the axis of Vzz holds 1.13 electrons, and the two across it 1.91 each on average. These counts move charge from anions to cations, so they compare only between sites with like neighbours, and to about 0.03 electron. In our tests such counts followed large changes of a gradient, but not always those of about 10%.", "Where the asymmetry is near 1, Vzz's sign and axis say little.", "The remaining notes are on the crystal's structure and ground state.", "Its volume ends 8% smaller than in the measured structure from which it began. The calculation leaves out thermal and zero-point expansion.", "In our tests on crystals of molecules, so narrow a gap in r²SCAN+rVV10 was typically 25 to 40% narrower than HSE06's, which may itself be too narrow."]}, "run_times": {"this_property": ["r²SCAN+rVV10 single point with electric field gradients (60 atoms, 60 k-points): 55 s on 16 vCPUs (Intel Xeon).", "r²SCAN+rVV10 single point (60 atoms, 60 k-points): 39 s on 16 vCPUs (Intel Xeon).", "Together these used 25 vCPU-minutes."]}}